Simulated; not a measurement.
{"formula": "MoNi15Al4", "space_group": "P4/mmm", "property": "orbital make-up of the electronic states", "method": {"name": "r²SCAN, with Löwdin's projections of the states", "program": "our DFT code", "known_error": "In our tests on 61 crystals, our DFT code and VASP agreed within 0.05 eV on a centre and 1 point on a share nine times in ten, but another choice of orbitals often changes a share by 10 to 60% of itself, and typically moves a centre by 0.1 eV, or by 0.3 for an early metal's d and 0.7 for a metal's p."}, "notes": ["Our DFT code projects the states on free atoms' orbitals, made orthogonal by Löwdin's method, and our own script averages over energy, so counts and shares are approximate.", "A shell's centre is the mean energy of the middle 80% of its filled states, over all its element's atoms, and its marks are the means around their 10% and 90% points. Its count includes its share of the bonds, so a formally empty shell has one too.", "Energies are from the Fermi level, and states are counted down to −12 eV, or −17 for Mo 4d and Al 3p. A shell may have gaps between its marks, so its centre is a mean and needn't be a level. Weight in a distant band can pull a mark far out, and the centre too.", "Densities of states are of both spins, and are converged to about 5%, except beside narrow peaks and in dips. Those at the Fermi level are averaged over about 0.1 eV, so beside a steep edge they take in its tail.", "The rest of the states lies in shells that aren't named, such as most elements' outer s, or in no orbital, as between the atoms. Most metals' empty p shells aren't projected on, so their neighbours' counts and shares take in part of that weight."], "caution": "The crystal's structure or ground state is in some doubt; see the notes after the results.", "values": {"filled_shells": {"Mo 4d": {"electrons_per_atom": 5.4, "centre_eV": -3.91, "lower_mark_eV": -5.7, "upper_mark_eV": -1.3}, "Ni 3d": {"electrons_per_atom": 8.8, "centre_eV": -2.15, "lower_mark_eV": -4.0, "upper_mark_eV": -0.8}, "Al 3p": {"electrons_per_atom": 2.4, "centre_eV": -4.36, "lower_mark_eV": -7.4, "upper_mark_eV": -1.8}}, "states_at_the_fermi_level_per_eV_per_atom": 0.48, "mean_states_per_eV_per_atom_in_ranges_from_the_fermi_level": {"−1.5 to 0 eV": 1.67, "−0.3 to 0 eV": 0.51, "0 to 0.3 eV": 0.55, "0 to 1.5 eV": 0.56}, "shares_at_the_fermi_level_percent": {"Ni 3d": 78, "Mo 4d": 9, "Al 3p": 5, "the rest": 8}, "states_at_the_fermi_level_per_eV_per_atom_of_its_element": {"Mo 4d": 0.86, "Ni 3d": 0.5, "Al 3p": 0.13}}, "structure": {"cell": {"a": 3.544, "c": 17.643}, "sites": [["Mo", "1a", 0, 0, 0], ["Ni", "1c", 0.5, 0.5, 0], ["Ni", "2e", 0, 0.5, 0.5], ["Ni", "2h", 0.5, 0.5, 0.2011], ["Ni", "2h", 0.5, 0.5, 0.4003], ["Ni", "4i", 0, 0.5, 0.1008], ["Ni", "4i", 0, 0.5, 0.3018], ["Al", "2g", 0, 0, 0.205], ["Al", "2g", 0, 0, 0.4009]], "relaxed_in": "r²SCAN", "starting_structure": "a calculated one from the Alexandria database"}, "ground_state": {"method": "r²SCAN", "program": "our DFT code", "energy_above_hull_meV_per_atom": 1, "magnetic_order": "ferromagnetic", "kind_of_order_is_decided_in_this_method": false}, "notes_on_the_results": {"notes": ["Within 1.5 eV of the Fermi level the density of states, per eV and atom and averaged over about 0.1 eV, is highest (2.78) at −1.30 eV. Within 1.5 eV of the Fermi level it is lowest (0.33) at the upper end of that range.", "The remaining notes are on the crystal's structure and ground state.", "The magnetic order is undecided, since the lowest states are too close to rank with confidence. DFT often gives a metal weak moments that the real one lacks, so this one's may not be real."]}, "run_times": {"this_property": ["Our DFT code, r²SCAN single point with density of states (20 atoms, 300 k-points, 1,444-point k-mesh for the density of states, spin-polarised): 64 s on 16 vCPUs (AMD EPYC)."]}}